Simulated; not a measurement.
{"formula": "PuPd6Hg", "space_group": "P4/mmm", "property": "Bader charges", "method": {"name": "r²SCAN, with Bader's analysis of the density", "program": "our DFT code", "known_error": "In our tests on over 100 crystals, our DFT code's and VASP's mean charges of an element differed by 0.01 e in the median, and by about 0.3 e at most, in perchlorates, where our DFT code's match a calculation with all the electrons."}, "notes": ["Sites are numbered by element in the order of the structure's list, and are given only where an element's atoms differ by 0.05 e or more.", "A Bader charge is not an oxidation state: in a salt it's usually smaller, and in an alloy it also counts how the atoms share the space.", "Our own script averages the atoms' charges, and gives any maximum of the density on a bond between two like atoms of a non-metal or metalloid to those atoms.", "Electrons between the atoms, as in an electride, count as an atom's unless the density has a maximum there.", "The values leave out spin–orbit coupling.", "The remaining notes are on the crystal's structure and ground state.", "A partly filled 5f shell has several states in r²SCAN, and a calculation can end in one that is up to 0.1 eV per atom above the lowest, with another gap and another ranking of the magnetic orders. In our tests, r²SCAN's volumes for metals with moments on plutonium ran from 6% too small to 10% too large.", "The ground state's moments on plutonium are the spins alone, without the orbital moments that spin–orbit coupling brings. The real moments on plutonium, and their order, may be quite different, and in many such metals they vanish.", "DFT can miss strong correlation in the 5f bands of plutonium, so the real states at the Fermi level may be quite different.", "r²SCAN can give a metal moments that are too large, or that the real one lacks, and can choose the wrong order."], "caution": "The crystal's structure or ground state is in some doubt; see the notes after the results.", "structure": {"cell": {"a": 4.074, "c": 8.102}, "sites": [["Pu", "1a", 0, 0, 0], ["Pd", "1c", 0.5, 0.5, 0], ["Pd", "1d", 0.5, 0.5, 0.5], ["Pd", "4i", 0, 0.5, 0.2482], ["Hg", "1b", 0, 0, 0.5]], "relaxed_in": "r²SCAN", "starting_structure": "a calculated one from the Open Quantum Materials Database"}, "values": {"mean_charges_e": {"Pu": 1.48, "Pd": -0.26, "Hg": 0.1}, "charges_of_unlike_sites_e": {"Pd1": -0.41, "Pd2": -0.1, "Pd3": -0.27}, "mean_basin_volumes_Å3": {"Pu": 17.0, "Pd": 16.6, "Hg": 18.1}}, "ground_state": {"method": "r²SCAN", "program": "our DFT code", "energy_above_hull_meV_per_atom": 0, "magnetic_order": "antiferromagnetic", "kind_of_order_is_decided_in_this_method": false}, "notes_on_the_results": {"notes": ["The remaining notes are on the crystal's structure and ground state.", "Its orders lie further apart than couplings of spins could put them, mostly by their fillings of the 5f orbitals, so the order is in doubt."]}, "run_times": {"this_property": ["Our DFT code, r²SCAN single point with Bader charges (16 atoms, 324 k-points, spin-polarised): 74 s on 16 vCPUs (Intel Xeon)."]}}